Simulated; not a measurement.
{"formula": "Rh4GaAs", "space_group": "Pmc2_1", "property": "optical response and colour of a metal", "method": {"name": "r²SCAN", "program": "dft", "known_error": "In our tests on 21 metals, its reflectance near 633 nm missed the measured one by 4 percentage points in the median, but by 19 to 28 in copper, TiN and AuAl₂, and in an earlier test by 38 in VN."}, "notes": ["The spectrum is that of independent particles, without local fields or spin–orbit coupling. The free electrons' damping isn't calculated, but taken as 0.1 eV. The transitions between bands are smeared by 0.1 eV, and their lifetimes, which would smooth peaks and dips, are left out.", "A reflectance is a flat surface's at normal incidence, and the colour is that of its mirror reflection in daylight. They and ε are means over polarisations. The film is free-standing and has that mean ε, and the sunlight is AM1.5G. The sphere is far smaller than the wavelength, and a value for a range is a mean over photon energy.", "The lowest plasmon is taken as the first energy at which ε₁ rises through zero with an ε₂ under 2, or under 5 if that zero is sharp. The strongest peak of energy loss can lie far higher. Over 8 eV ε₁ often grazes zero, so the plasmon can be many eV wide, and another zero could have counted. Its energy hasn't been tested against measurement."], "values": {"unscreened_plasma_energy_of_free_electrons_eV": 2.49, "least_unscreened_plasma_energy_over_polarisations_eV": 2.32, "polarisation_of_plasmon_and_onset": "along b", "lowest_plasmon_eV": 22.46, "interband_onset_eV": null, "reflectance_percent": {"450 nm": 55, "550 nm": 59, "633 nm": 60, "650 nm": 60}, "permittivity_at_633_nm": {"ε1": -2.8, "ε2": 26}, "interband_ε2": {"0.5 eV": 82, "0.75 eV": 47, "1 eV": 48, "1.25 eV": 46, "1.5 eV": 35, "2 eV": 25, "3 eV": 15, "5 eV": 7.4}, "plasmonic_quality_−ε1/ε2_at_633_nm": 0.11, "colour_CIELAB": {"L*": 81, "a*": 1, "b*": 3, "C*": 3}, "sunlight_absorbed_by_an_opaque_piece_percent": 39, "daylight_through_a_10_nm_film_percent": 19, "width_of_hyperbolic_range_eV": 0.0, "absorption_of_a_small_sphere_in_water_um2_per_um3": {"400 to 700 nm": 14, "700 to 1350 nm": 3.8}, "mean_interband_ε2_from_800_to_2500_nm": 48}, "structure": {"cell": {"a": 4.02, "b": 7.587, "c": 5.5}, "sites": [["Rh", "2a", 0, 0.0521, 0], ["Rh", "2a", 0, 0.311, 0.3625], ["Rh", "2b", 0.5, 0.1717, 0.6805], ["Rh", "2b", 0.5, 0.4592, 0.0658], ["Ga", "2a", 0, 0.3625, 0.8091], ["As", "2b", 0.5, 0.1539, 0.2328]], "relaxed_in": "r²SCAN", "starting_structure": "a calculated one from the Materials Project"}, "ground_state": {"method": "r²SCAN", "program": "dft", "energy_above_hull_meV_per_atom": 60, "magnetic_order": "none"}, "notes_on_the_results": {"notes": ["The free electrons' plasma energy is 2.49 eV (2.3 along a, 2.7 along b and 2.5 along c). The plasmon is given for light polarised along b, where the crystal conducts best. That polarisation's ε₁ first rises through zero at 0.80 eV, but with an ε₂ of 50 that is too damped to count as a plasmon. The lowest zero that is sharp, or has little loss, is the plasmon at 22.46 eV.", "For light polarised along b, the ε₂ of the transitions between bands is already over 1 at 0.3 eV, the lowest energy that is looked at, so no onset is given. A clear window, in which it stays under 1 just above the plasmon, is looked for only where the plasmon lies under 5 eV.", "At 633 nm, by axis, ε is 1.7 + 28i along a, −5.0 + 25i along b and −5.2 + 25i along c. Depending on the polarisation, it reflects 58% along a, 61% along b and 61% along c, a contrast of 3 points.", "The absorption of a small sphere of it in water has no strong, clear peak between 0.5 and 5 eV, but rises to 61 μm² per μm³ by 5 eV. The sphere's plasmon needs ε₁ near −3.5 and a small ε₂.", "From 4.88 eV to 6.93 eV, ε₁ is negative for one polarisation and positive for another, and that is the widest of several such stretches. But to count as hyperbolic it has to be larger in size than ε₂ in both, and no such range is 0.05 eV wide. Within that stretch it comes nearest at 5.68 eV, where ε is −1.2 + 7.1i along a, 0.34 + 7.4i along b and 1.5 + 7.0i along c."]}, "run_times": {"this_property": ["r²SCAN single point with independent-particle optics (12 atoms, 360 k-points, 180-point k-mesh for the optics, 191 bands, k·p interpolation between the k-points): 2.5 min on 4 vCPUs (AMD EPYC)."]}}